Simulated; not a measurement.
{"formula": "SrLaCuRuO6", "space_group": "Pc", "property": "refractive index and optical absorption", "method": {"name": "r²SCAN by independent particles, moved to HSE06's gap, without excitons, local fields, phonons or spin–orbit coupling", "program": "dft", "known_error": "We have no test on magnets, and in our tests on 54 other crystals with direct gaps over 1.2 eV, it missed the refractive index measured below the gap by 3% on average."}, "notes": ["The onsets share the error of HSE06's gap. In our tests on 44 magnetic insulators of 3d metals, HSE06 missed the measured gap, mostly an edge of absorption, by 0.7 eV on average, and was usually too wide.", "The remaining notes are on the crystal's structure and ground state.", "r²SCAN binds monovalent Cu in oxides too weakly against divalent Cu and the metal, by about 0.1 eV for each Cu atom in our test against measurement. So it makes Cu₂O unstable against CuO and Cu, though the real one is stable.", "r²SCAN can choose the wrong magnetic order, or give one to a crystal that really has none."], "caution": "Some of these results are doubtful; see the notes after them.", "values": {"refractive_index_at_long_wavelengths": 2.56, "electronic_permittivity": 6.57, "refractive_index_at_589_nm": 2.93, "refractive_index_at_589_nm_by_polarisation": {"nearly perpendicular to the ab plane": 2.78, "at 3° from a": 2.96, "along b": 3.04}, "birefringence_at_long_wavelengths": 0.068, "birefringence_at_589_nm": 0.26, "abbe_number": null, "onset_of_direct_absorption_at_1_per_μm_eV": 2.42, "onset_above_band_gap_eV": 0.19, "onset_of_direct_absorption_at_10_per_μm_eV": 2.49, "direct_absorption_at_589_nm_per_μm": 0, "efficiency_of_an_ideal_solar_cell_0.5_μm_thick_by_direct_absorption_percent": 12.6}, "structure": {"cell": {"a": 5.668, "b": 5.689, "c": 9.463, "beta": 126.37}, "sites": [["Sr", "2a", 0, 0.2188, 0], ["La", "2a", 0.4913, 0.2915, 0.5004], ["Cu", "2a", 0.7487, 0.244, 0.2511], ["Ru", "2a", 0.2474, 0.2467, 0.7492], ["O", "2a", 0.0151, 0.4603, 0.784], ["O", "2a", 0.09, 0.0302, 0.2904], ["O", "2a", 0.4208, 0.4851, 0.213], ["O", "2a", 0.4812, 0.0464, 0.7088], ["O", "2a", 0.5621, 0.2667, 1.0015], ["O", "2a", 0.9136, 0.2346, 0.4982]], "relaxed_in": "r²SCAN", "starting_structure": "a calculated one from the Materials Project"}, "ground_state": {"method": "r²SCAN", "program": "dft", "energy_above_hull_meV_per_atom": 5, "magnetic_order": "antiferromagnetic"}, "notes_on_the_results": {"notes": ["Every transition is moved up by 1.80 eV, which makes the least direct gap 2.42 eV, as in HSE06. The band gap in HSE06 is 2.24 eV, and without phonons nothing is absorbed between the two.", "The transition across r²SCAN's least direct gap is weak: its Kane energy 2|p|²/m is 0.05 eV, as a mean over polarisations. That is summed over the 2 transitions within about 0.03 eV of the lowest. The first transition at that point whose mean Kane energy is 1 eV or more lies 2.55 eV higher. But absorption is strong just above that gap, so the transition across the least direct gap doesn't describe the edge.", "Some polarisation reaches 1 per μm at 2.42 eV, and at 2.52 eV all of them do, a spread of 0.10 eV. The first polarisation lies along b and the last nearly perpendicular to the ab plane, 90° apart.", "Up to 9 eV, the mean ε₂, smoothed, has peaks of 5.9 at 2.6 eV, 5.4 at 3.6 eV and 5.6 at 4.7 eV.", "The mean index rises by 0.9152 from 656 to 486 nm, for an Abbe number of 2.1, which doesn't count, since the crystal absorbs at or near those wavelengths.", "Sunlight (AM1.5G) offers 10.0 mA/cm² above the band gap of 2.24 eV, of which a film 500 nm thick on a mirror, with no reflection at its front, absorbs 7.1 by direct transitions. With only the radiative loss of a perfect absorber with that gap, a film's efficiency would be 12.6%. That is as uncertain as the absorption near the edge.", "The shift exceeds the gap that it corrects, so the strength of the absorption near the edge is uncertain. Where that absorption is strong, the index is uncertain too, even at long wavelengths. In a magnet one shift for all transitions is crude, and those within an ion's own shell, which colour many such crystals, are missing. r²SCAN misplaces the f levels of La, so the transitions from or to them are unreliable.", "HSE06 can hold up moments and open a false gap in a compound of a 4d or 5d metal that is really a metal, as many ruthenates and molybdates are.", "The remaining notes are on the crystal's structure and ground state.", "Without a U, the gap in r²SCAN of a compound with moments on an open d shell can be several times too narrow.", "The ground state leaves out spin–orbit coupling, which is strong on Ru, and can change or remove the moments, and with them the order and any gap."]}, "run_times": {"this_property": ["HSE06 single point with band energies (40 atoms, 16 k-points, bands at 4 k-points, spin-polarised): 2.2 min on 32 vCPUs (AMD EPYC).", "r²SCAN single point with independent-particle optics, 2 runs (40 atoms, 240 k-points, spin-polarised): 5.2 min (1 k-point for the optics, 138 empty bands) and 2.8 h (198 empty bands) on 16 vCPUs (AMD EPYC).", "Together these used 47 vCPU-hours."]}}